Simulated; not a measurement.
{"formula": "Sr3Pd2Zn9", "space_group": "Immm", "property": "relaxed structure and formation energy", "method": {"name": "r²SCAN", "program": "dft", "known_error": "On alloys and other crystals with few anions or none in our tests, it missed measured formation enthalpies by 0.05 eV per atom and volumes by 1.5% on average. Its competing phases and elements may have used any of our builds. Put on one zero, their energies agreed within 0.13 meV per atom in nine of ten, but about one magnetic run in fifty ended in another state."}, "notes": ["The hull is built from a list of measured and predicted phases of these elements, in the same method. Most of those were relaxed by a learned potential and then loosely by DFT, which in a few left the potential's cell as it was.", "In our tests the cohesive energies of 22 transition metals missed by 0.4 eV per atom on average, and a compound carries its elements' errors in proportion.", "The states at the Fermi level are averaged over about 0.1 eV.", "A label such as Sr1 counts that element's sites, in the structure's order.", "The formation energy is relative to fcc Sr (ferromagnetic in r²SCAN, unlike the real metal; the moments lower that metal by about 8 meV per Sr atom), fcc Pd (ferromagnetic in r²SCAN, unlike the real metal; the moments lower that metal by about 10 meV per Pd atom) and hcp Zn.", "Our list of phases has no other structure of this formula, so none was compared."], "values": {"formation_energy_eV_per_atom": -0.342, "energy_above_hull_meV_per_atom": 50, "cohesive_energy_eV_per_atom": 2.26, "band_gap_eV": 0.0, "states_at_fermi_level_per_eV_per_atom": 0.44, "unenhanced_sommerfeld_coefficient_mJ_per_K2_per_mol_of_atoms": 1.04, "density_g_per_cm3": 6.42, "volume_Å3_per_atom": 19.66, "magnetic_order": "none", "dimensions_of_bonding": 3, "is_polar": false, "nearest_neighbours_Å": {"Zn–Zn": 2.56, "Pd–Zn": 2.6, "Sr–Zn": 3.11}, "neighbours": {"Sr1": "12 Zn (4 at 3.11 and 8 at 3.41 Å) and 4 Pd at 3.60 Å", "Sr2": "14 Zn at 3.17 to 3.62 Å and 2 Pd at 3.22 Å", "Pd": "8 Zn (2 at 2.60, 4 at 2.72 and 2 at 2.88 Å) and 4 Sr (2 at 3.22 and 2 at 3.60 Å)", "Zn1": "4 Zn at 2.56 Å, 4 Pd at 2.88 Å and 4 Sr at 3.43 Å", "Zn2": "5 Zn (3 at 2.56 to 2.61 and 2 at 2.95 to 3.15 Å), 2 Pd at 2.72 Å and 4 Sr (1 at 3.11, 2 at 3.17 and 1 at 3.62 Å)", "Zn3": "1 Pd at 2.60 Å, 4 Zn (2 at 2.61, 1 at 2.84 and 1 at 2.95 Å) and 5 Sr (2 at 3.20, 1 at 3.31 and 2 at 3.41 Å)"}, "shortest_distances_of_other_pairs_Å": {"Pd–Pd": 3.71}, "lowest_mixture_of_other_formulas": [{"formula": "SrZn5", "space_group": "Pnma", "share_of_atoms": 0.571, "formation_energy_eV_per_atom": -0.26, "structure_is_from": "the Materials Project"}, {"formula": "SrPdZn", "space_group": "P6_3/mmc", "share_of_atoms": 0.286, "formation_energy_eV_per_atom": -0.573, "structure_is_from": "Alexandria"}, {"formula": "SrPd2Zn3", "space_group": "P6/mmm", "share_of_atoms": 0.143, "formation_energy_eV_per_atom": -0.558, "structure_is_from": "OQMD"}], "energy_above_that_mixture_meV_per_atom": 50}, "structure": {"cell": {"a": 4.414, "b": 9.396, "c": 13.275}, "sites": [["Sr", "2a", 0, 0, 0], ["Sr", "4i", 0, 0, 0.3019], ["Pd", "4h", 0, 0.1973, 0.5], ["Zn", "2d", 0.5, 0, 0.5], ["Zn", "8l", 0, 0.2853, 0.1185], ["Zn", "8l", 0, 0.349, 0.3359]], "relaxed_in": "r²SCAN", "before_relaxation": {"source": "a calculated one from the Alexandria database", "space_group": "Immm", "cell": {"a": 4.408, "b": 9.681, "c": 13.399}, "sites": [["Sr", "2a", 0, 0, 0], ["Sr", "4i", 0, 0, 0.3056], ["Pd", "4h", 0, 0.2019, 0.5], ["Zn", "2d", 0.5, 0, 0.5], ["Zn", "8l", 0, 0.2836, 0.1202], ["Zn", "8l", 0, 0.3532, 0.3345]]}}, "notes_on_the_results": {"notes": ["DFT reaches this structure both by itself and after a learned potential has taken the relaxation's first steps. No distortion of lower symmetry was looked for, except any that an order of spins or orbitals brings, so the crystal may be unstable against one.", "No lower state came from starting with parallel spins."]}, "run_times": {"relaxation_and_ground_state": ["The learned potential PET-MAD, first guess at the structure, which DFT may not use (14 atoms): 16 s on 4 vCPUs (Intel Xeon).", "r²SCAN single point, 3 runs (14 atoms): from 15 s (135 k-points, light settings) to 21 s (45 k-points, spin-polarised) on 4 vCPUs (Intel Xeon), summing to 55 s.", "r²SCAN single point, 3 runs (14 atoms): from 11 s (135 k-points, spin-polarised, light settings) to 17 s (324 k-points) on 16 vCPUs, summing to 44 s.", "r²SCAN relaxation, 2 runs (14 atoms): 16 s (135 k-points, 8 steps) and 23 s (324 k-points, 6 steps) on 16 vCPUs (AMD EPYC).", "r²SCAN relaxation (14 atoms, 48 k-points, 5 steps): 15 s on 4 vCPUs (Intel Xeon).", "r²SCAN single point with band energies (14 atoms, 189 k-points, bands at 135 k-points): 20 s on 16 vCPUs (AMD EPYC).", "Together these used 33 vCPU-minutes."]}}